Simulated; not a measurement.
{"formula": "TlBaPb2Cl8", "space_group": "Pmmm", "property": "relaxed structure and formation energy", "method": {"name": "r²SCAN+rVV10", "program": "dft"}, "notes": ["The values with spin–orbit coupling rest on a further run, with no atom moved and the spins started along c. All the others leave it out. In our tests on four compounds of Pb, formation energies lay 0.12 eV per atom below measured enthalpies on average without the coupling, and 0.03 below with it.", "The hull is built from a list of measured and predicted phases of these elements, in the same method. Most of those were relaxed by a learned potential and then loosely by DFT, which in a few left the potential's cell as it was.", "Without spin–orbit coupling, which lowers free atoms of Tl, Pb, Bi and Po, the cohesive energy is too high.", "A label such as Cl1 counts that element's sites, in the structure's order.", "Our list of phases has no other structure of this formula, so none was compared.", "Its gap is called direct or indirect in the zone of the magnetic cell, which is twice as large as the crystal's primitive cell and folds its bands.", "r²SCAN+rVV10 can choose the wrong magnetic order, or give one to a crystal that really has none."], "caution": "Some of these results are doubtful; see the notes after them.", "structure": {"cell": {"a": 5.044, "b": 7.012, "c": 9.789}, "sites": [["Tl", "1a", 0, 0, 0], ["Ba", "1c", 0, 0, 0.5], ["Pb", "2t", 0.5, 0.5, 0.2416], ["Cl", "2o", 0.5, 0.244, 0], ["Cl", "2p", 0.5, 0.2591, 0.5], ["Cl", "4u", 0, 0.2574, 0.2381]], "relaxed_in": "r²SCAN+rVV10", "before_relaxation": {"source": "a calculated one from the Alexandria database", "space_group": "P2/m", "cell": {"a": 6.8, "b": 8.957, "c": 6.936, "beta": 90.39}, "sites": [["Tl", "1a", 0, 0, 0], ["Ba", "1b", 0, 0.5, 0], ["Pb", "2l", 0.5, 0.2415, 0.5], ["Cl", "2m", 0.2787, 0, 0.6803], ["Cl", "2n", 0.2899, 0.5, 0.661], ["Cl", "4o", 0.2255, 0.2336, 0.1807]]}}, "values": {"formation_energy_eV_per_atom": -1.664, "energy_above_hull_meV_per_atom": 89, "cohesive_energy_eV_per_atom": 3.44, "band_gap_eV": 0.25, "gap_is_direct": false, "least_direct_gap_eV": 0.33, "density_g_per_cm3": 4.99, "volume_Å3_per_atom": 28.85, "magnetic_order": "antiferromagnetic", "kind_of_order_is_decided_in_this_method": true, "net_moment_μB_per_formula_unit": 0.0, "formation_energy_with_spin_orbit_eV_per_atom": -1.595, "band_gap_with_spin_orbit_eV": 0.26, "dimensions_of_bonding": 3, "is_polar": false, "nearest_neighbours_Å": {"Tl–Cl": 2.95, "Pb–Cl": 2.97, "Ba–Cl": 3.11}, "neighbours": {"Tl": "8 Cl (4 at 2.95 and 4 at 3.05 Å) [TlCl₈ cube]", "Ba": "8 Cl (4 at 3.11 and 4 at 3.14 Å) [BaCl₈ cube]", "Pb": "8 Cl (2 at 2.97 and 6 at 3.04 Å) [PbCl₈ cube]", "Cl1": "2 Pb at 2.97 Å and 2 Tl at 3.05 Å", "Cl2": "2 Pb at 3.04 Å and 2 Ba at 3.11 Å", "Cl3": "1 Tl at 2.95 Å, 2 Pb at 3.04 Å and 1 Ba at 3.14 Å"}, "lowest_mixture_of_other_formulas": [{"formula": "PbCl2", "space_group": "Pnma", "share_of_atoms": 0.5, "formation_energy_eV_per_atom": -1.464, "structure_is_from": "the Materials Project"}, {"formula": "BaCl2", "space_group": "Pnma", "share_of_atoms": 0.25, "formation_energy_eV_per_atom": -3.03, "structure_is_from": "the Materials Project"}, {"formula": "Tl2Cl3", "space_group": "Pnma", "share_of_atoms": 0.139, "formation_energy_eV_per_atom": -1.147, "structure_is_from": "the Materials Project"}, {"formula": "TlCl3", "space_group": "C2/m", "share_of_atoms": 0.111, "formation_energy_eV_per_atom": -0.939, "structure_is_from": "the Materials Project"}], "energy_above_that_mixture_meV_per_atom": 89}, "notes_on_the_results": {"notes": ["DFT reaches this structure both by itself and after a learned potential has taken the relaxation's first steps. No distortion of lower symmetry was looked for, except any that an order of spins or orbitals brings, so the crystal may be unstable against one.", "The crystal's relaxation began in space group P2/m with 12 atoms in the primitive cell, and ended within 0.03 Å of the higher symmetry of space group Pmmm.", "Through its 8 Cl, Tl shares edges with 2 Tl, 2 Ba and 8 Pb. Through its 8 Cl, Ba shares edges with 2 Tl, 2 Ba and 8 Pb. Through its 8 Cl, Pb shares edges with 4 Tl, 4 Ba and 4 Pb.", "The formation energy is relative to hcp Tl, bcc Ba, fcc Pb and Cl₂ molecules.", "Spin–orbit coupling changes the gap by at most a third, and on average narrows the direct gaps by under a third of the least one, so the bands are taken not to be inverted by it.", "In r²SCAN+rVV10, a gap as narrow as this crystal's is often half the real one, or less."], "on_the_method": {"known_error": "On compounds with a large volume per atom in our tests, it missed measured formation enthalpies by 0.06 eV per atom and volumes by 1.7% on average. Its competing phases and elements may have used any of our builds. Put on one zero, their energies agreed within 0.13 meV per atom in nine of ten, but about one magnetic run in fifty ended in another state."}}, "run_times": {"relaxation_and_ground_state": ["The learned potential PET-MAD, first guess at the structure, which DFT may not use (12 atoms): 23 s on 4 vCPUs (AMD EPYC).", "r²SCAN+rVV10 single point, 3 runs (12 atoms): from 12 s (48 k-points, light settings) to 51 s (24 k-points, spin-polarised) on 4 vCPUs (Intel Xeon), summing to 88 s.", "r²SCAN+rVV10 single point, 17 runs (spin-polarised, light settings): from 5 s (12 atoms, 72 k-points) to 32 s (24 atoms, 24 k-points) on 16 vCPUs, summing to 4.2 min.", "r²SCAN+rVV10 relaxation, 10 runs: from 11 s (12 atoms, 108 k-points, spin-polarised, 3 steps) to 83 s (12 atoms, 96 k-points, spin-polarised, 16 steps) on 16 vCPUs, summing to 6.2 min.", "r²SCAN+rVV10 single point with band energies, 3 runs (24 atoms, spin-polarised): from 23 s (60 k-points, bands at 51 k-points) to 68 s (60 k-points, bands at 100 k-points) on 16 vCPUs, summing to 1.9 min.", "r²SCAN+rVV10+SOC single point with band energies, 2 runs (24 atoms, 16 k-points): 44 s (bands at 13 k-points) and 71 s (with a search for the band edges over many further k-points) on 16 vCPUs (Intel Xeon).", "Together these used 3.9 vCPU-hours."]}}